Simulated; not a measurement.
{"step": "Nb(CH3)3Cl2* → Nb(CH3)3Cl* + Cl*", "covered_by": "I*, 8 in the cell, or 5.2 a nm²", "face": "NbSi₂(10-12)", "about": "Part of a network of reactions for the thermal atomic layer deposition of NbSi2 on itself. The slab was cut from the crystal at rev-vdW-DF2's lattice (a = 4.810, c = 6.607 Å), and is 7.6 Å thick, with its lowest 52% of atoms held and Si outermost. In rev-vdW-DF2 it had the lowest surface energy, by only 1 to 3%, of 24 endings of 6 low-index faces that aren't polar, each in its smallest cell, at chemical potentials midway between those of the film's equilibria with its two neighbouring solids. In rev-vdW-DF2's tests of this slab with Cl, CO and an adatom, a finer k-mesh than the energies' moved an energy of adsorption by up to 0.006 eV (0.5%), a wider cell (where the site was the same) by 0.01 eV (1.0%), and more held layers by 0.03 eV (2.5%), where the percentages are of those energies' mean size.", "method": "Plane-wave PAW DFT in our DFT code. rev-vdW-DF2 made the structures and vibrations, from starts that learned potentials proposed, and r²SCAN+rVV10, optB88-vdW and RPBE are single points on those structures. optB88-vdW is close kin to rev-vdW-DF2, so their agreement shows little. RPBE has no dispersion, so it binds large fragments too weakly, to the slab and to each other. A star marks what is adsorbed. Energies are electronic, with no zero-point energy unless they say so. PET-MAD ran with D3 dispersion. The slab is Nb27Si60, with its lowest 45 atoms held, in a cell of 1.53 nm² by 30 Å, with a dipole correction. Its k-mesh is 2×2 shifted for structures and 3×3 shifted for energies, which are extrapolated from a Gaussian smearing of 0.2 eV. Each energy had a search for lower electronic states. rev-vdW-DF2's also tested for a magnet, and the other methods have spin only where it found one. In a bond or a structure the slab's atoms are marked (s) and the layer's (l), and z is from the slab's highest atom under the layer alone. Atoms count as bonded within 1.22 times the sum of their covalent radii plus 0.1 Å, and hollows of different stacking aren't told apart. Wavenumbers are with the slab held still, so by the reduced mass the stretch of a bond to one of its atoms is too low, by up to about half where that atom is much the lighter. The layer is held still too, so the stretch of a heavy atom's bond to one of its light atoms can be several times too low. The layer's copies are spectators, and whatever the equation names is added to them. Every structure has that same count, which stay whole on the slab but are arranged anew, and its energy is taken against the layer alone, as its own search arranged it, which needn't be the lowest way. What is added can squeeze the spectators into the rest of a small cell, which can cost more than on a wide face at this coverage. Only a metal atom that is added, bare or in a complex, may bond to spectators, and not if one of its ligands is their like. Any other bond to one counts as another species, and so as another step. Whether such a layer would form, or last at a process's temperature, isn't tested here. Each reactant and product is at its lowest found, in a cell of its own with the whole layer. But Nb(CH3)3Cl2* was sought by landing the free molecule, so a lower form may lie behind a barrier. A path may pass through such a form, and the values still count from the given one.", "the_layer_alone_in_rev-vdW-DF2": {"copies_by_their_bonds": {"I to 1 Nb and 1 Si": 6, "I to 1 Si": 2}}, "search": "The learned potential PET-MAD began 18 scans and 40 guesses with the bonds half made, tried tops in 64 further arrangements of the spectators, and refined the lowest. DFT tried 2 of its lowest paths, and a lower one may exist. Moves between sites, of the spectators too, are taken to be faster than the step.", "known_errors": ["Against 15 barriers of small molecules on Ru, Rh, Ir and NiAl, derived from measurements (three are those of functionals that match molecular beams, one of them RPBE), the mean absolute error was 0.41 eV (46% of the mean size) in rev-vdW-DF2, 0.50 (55%) in r²SCAN+rVV10, 0.35 (39%) in optB88-vdW and 0.16 (18%) in RPBE. On average rev-vdW-DF2 put the 7 from the gas 0.56 eV (77%) too low, the 5 splittings on the surface 0.29 eV (31%) too low and the 3 recombinations 0.28 eV (22%) too high. In rev-vdW-DF2, 29 differences between them of over 0.2 eV (0.87 on average) were 58% off, and 86% had the right sign. So rev-vdW-DF2 missed our pass mark (0.2 eV and 25%, with differences under 50% off and 85% right in sign). RPBE met it. Trends between faces are barely tested. No measured case had a halogen, a precursor or a large ligand, or was on Mo or a silicide.", "In all 26 whole reactions that were checked against tabulated enthalpies (of metal halides, carbonyls and RuO₄), all four methods put the way from the gaseous precursor to the film too far uphill, by a mean 1.6 to 1.9 eV a molecule (47% to 57% of the mean size). Their spread doesn't show this error, and how it's shared among the steps is unknown.", "That check is of clean faces. Among spectators only two values were checked, water's binding among O on Ru and CO's barrier to burning among O on Rh (with 0.44 of a layer, against the measured 0.5), and the mean absolute error was 0.18 eV (20% of the mean size) in rev-vdW-DF2, 0.33 (37%) in r²SCAN+rVV10, 0.18 (21%) in optB88-vdW and 0.27 (30%) in RPBE. These are too few for a pass.", "A lower arrangement may exist. A fragment that is no step's reactant has seldom had such a start.", "Of 161 random states and tops on covered faces, a search twice as long from another seed found one lower by over 0.1 eV for 29 (18%), by 1.12 eV at most, and only a higher one for 25. It found one for 1 of the 2 that had none.", "In 14 random cases with no spin in the narrower cells, VASP's r²SCAN+rVV10 gave the saddles' heights over their two ends within 0.008 eV of this program's on average (1.0% of their mean size), and 0.04 eV at worst."], "outcome": "The top is a saddle that was converged on DFT's forces, with a negative curvature along its mode. DFT relaxations from its two sides gave the structures before and after it. Those could stop at 0.05 eV/Å, so either may be a shelf and no true minimum.", "top_above_the_reactants_eV": {"covered": {"rev-vdW-DF2": 1.83, "r²SCAN+rVV10": 1.95, "optB88-vdW": 2.12, "RPBE": 3.73, "range": "1.90 eV, 79% of their mean size (0.29 eV without RPBE)"}, "clean": {"rev-vdW-DF2": 0.26, "r²SCAN+rVV10": 0.27, "optB88-vdW": 0.27, "RPBE": 0.19}}, "top_above_the_free_molecule_eV": {"covered": {"rev-vdW-DF2": 1.18, "r²SCAN+rVV10": 1.27, "optB88-vdW": 1.3, "RPBE": 3.95, "range": "2.77 eV, 144% of their mean size (0.12 eV without RPBE)", "signs": "agree"}, "clean": {"rev-vdW-DF2": -1.45, "r²SCAN+rVV10": -1.41, "optB88-vdW": -1.3, "RPBE": 0.6}}, "rise_of_the_top_from_the_clean_face_eV": {"rev-vdW-DF2": 2.63, "r²SCAN+rVV10": 2.68, "optB88-vdW": 2.6, "RPBE": 3.35, "range": "0.75 eV, 27% of their mean size (0.08 eV without RPBE)", "signs": "agree"}, "rates": {"about": "By transition-state theory, at kT/h over the highest in free energy of the top and the two sides, with no tunnelling, diffusion or count of equivalent paths. Where two fragments meet, a constant is per site, and is to be multiplied by both coverages. The adsorbate's atoms vibrate harmonically on a rigid slab, with imaginary modes and those under 50 cm⁻¹ raised to that, which understates the entropy of what is loosely bound. They leave out the layer's own vibrations and the entropy of its arrangements. The products apart have no energy here, so no rise to them is counted.", "°C": [200, 300, 400], "forward": {"rev-vdW-DF2_zero_point_change_to_the_top_eV": 0.08, "rev-vdW-DF2_prefactor_over_the_top_at_300_°C_per_s": "8.3e+07", "log10_rate_constant_per_s": {"rev-vdW-DF2": [-12.3, -8.9, -6.5], "r²SCAN+rVV10": [-13.6, -10.0, -7.5], "optB88-vdW": [-15.4, -11.5, -8.7], "RPBE": [-32.6, -25.6, -20.8], "range": [20.3, 16.7, 14.3], "range_without_RPBE": [3.1, 2.6, 2.2]}}, "from_the_gas": {"about": "Of an ideal gas that is trapped at every collision, and then either leaves or takes this step, on 15 sites a nm². It assumes a free way to where the path begins, which may be a ready hole in the layer, so the real chance may be orders of magnitude lower.", "collisions_per_site_and_s_at_10_Pa": [5600.0, 5100.0, 4700.0], "log10_chance_per_collision_if_the_way_in_is_free": {"rev-vdW-DF2": [-22.7, -20.3, -18.6], "r²SCAN+rVV10": [-23.6, -21.1, -19.3], "optB88-vdW": [-24.0, -21.4, -19.5], "RPBE": [-52.1, -44.6, -39.3], "range": [29.4, 24.3, 20.7], "range_without_RPBE": [1.3, 1.1, 0.9]}}}, "in_rev-vdW-DF2": {"apart": {"Nb(CH3)3Cl2*": "no bond to the slab", "Cl*": "Cl to 1 Si"}, "along_the_path": {"before": {"eV_against_the_top_on_the_structures_mesh": -0.12, "parting_Nb1–Cl14_Å": 2.63, "bonded": "Nb to 3 Nb and 2 Si; C to 1 Si; C to 1 Nb; H to 1 Nb; Cl to 1 Nb (×2); Nb to a spectator's I"}, "top": {"eV_against_the_top_on_the_structures_mesh": 0.0, "parting_Nb1–Cl14_Å": 3.12, "bonded": "Nb to 3 Nb and 2 Si; C to 1 Si; C to 1 Nb; H to 1 Nb; Cl to 1 Nb (×2); Nb to a spectator's I"}, "after": {"eV_against_the_top_on_the_structures_mesh": -0.25, "parting_Nb1–Cl14_Å": 3.93, "bonded": "Nb to 3 Nb and 2 Si; C to 1 Si; C to 1 Nb; H to 1 Nb; Cl to 1 Nb and 1 Si; Cl to 1 Nb; Nb to a spectator's I"}}, "at_the_top": {"bonds_to_the_slab_Å": {"Nb1–Si(s)": [2.52, 2.58], "Nb1–Nb(s)": [3.28, 3.3, 3.51], "C6–Si(s)": [1.95], "C10–Nb(s)": [2.54], "H13–Nb(s)": [2.06], "Cl14–Nb(s)": [2.52], "Cl15–Nb(s)": [2.52]}, "own_bonds_Å": {"Nb1–C2": 2.25, "Nb1–C6": 2.56, "Nb1–H9": 2.19, "Nb1–C10": 2.24, "C10–H13": 1.15, "Nb1–Cl15": 2.43}, "bader_charge_e": -1.16, "bader_charges_e": {"Nb1": 1.52, "C2": -0.38, "C6": -0.74, "C10": -0.49, "Cl14": -0.61, "Cl15": -0.58}, "work_function_eV": {"the_layer_alone": 4.75, "with_it": 4.86}, "wavenumbers_cm-1": "111i 93 123 137 142 147 167 181 213 232 252 258 300 314 323 334 369 391 446 464 481 627 642 669 701 726 731 1156 1240 1256 1298 1331 1386 1397 1409 1418 2380 2804 2923 2950 2956 2996 3015 3026 3038", "to_the_nearest_spectators_Å": ["Nb1–I(l) 3.47", "H7–I(l) 2.77", "H11–I(l) 2.97", "H7–I(l) 2.99"], "structure_Å": "Nb1 0.00 0.00 1.21; C2 -0.20 -0.07 3.45; H3 -1.12 -0.61 3.73; H4 0.65 -0.60 3.90; H5 -0.25 0.94 3.90; C6 -2.18 1.33 1.42; H7 -2.13 2.37 1.77; H8 -3.23 1.00 1.36; H9 -1.78 0.72 2.26; C10 0.74 2.10 1.42; H11 1.64 2.07 2.06; H12 -0.09 2.50 2.02; H13 0.96 3.02 0.76; Cl14 -2.69 -1.59 1.19; Cl15 2.31 -0.51 1.76; Nb(s) 1.00 2.13 -1.10; Nb(s) -2.12 -1.34 -1.25; Nb(s) 2.53 -0.75 -0.74; Si(s) -1.55 1.27 -0.42; Si(s) 0.20 -2.00 -0.31; I(l) 0.09 -3.39 1.91; I(l) -1.43 4.88 0.83; I(l) 4.55 2.55 1.79; I(l) -4.68 3.75 2.52"}}, "notes": ["Nb(CH3)3Cl2* is bound differently on the clean face (Nb to 3 Nb and 3 Si; C to 1 Si; C to 1 Nb; H to 1 Nb; Cl to 1 Nb (×2)), so the two faces' values are of unlike states.", "In RPBE the reactant lies above the free molecule at this structure, so barriers and rates from that state mean little there."], "notes_on_the_results": {"doubts": ["The top, with the layer, moves an atom of the slab by about 1.2 Å, so it doesn't simply lie on the face as that was cut."]}, "run_times": ["a search for a fragment's layers with the learned potential PET-MAD (103 atoms): 1,825 s on 16 vCPUs (AMD EPYC).", "anneals by molecular dynamics, and relaxations with a learned potential, and not DFT (95 atoms): 102 s on one shared H100.", "relaxations with a learned potential, and not DFT (95 atoms): 1 s on one shared H100.", "rev-vdW-DF2 relaxation of a slab in our DFT code, 5 runs (95 atoms): 98 to 130 s each on 16 vCPUs (AMD EPYC, Intel Xeon).", "rev-vdW-DF2 single point on a slab in our DFT code, with a search for lower electronic states, 4 runs (95 to 110 atoms): 25 to 354 s each on 16 vCPUs (AMD EPYC, Intel Xeon).", "a search for a fragment's poses with the learned potential PET-MAD (102 atoms): 1,352 s on 16 vCPUs (AMD EPYC).", "a search for a step's saddles with the learned potential PET-MAD, 2 runs (102 to 110 atoms): 553 to 1,384 s each on 16 vCPUs (AMD EPYC).", "a search for a fragment's poses among spectators with the learned potential PET-MAD (110 atoms): 1,518 s on 16 vCPUs (AMD EPYC).", "rev-vdW-DF2 search for a saddle and its ends in our DFT code, with the learned potential PET-MAD choosing the steps (110 atoms): 1,097 s on 16 vCPUs (Intel Xeon).", "r²SCAN+rVV10 single point on a slab in our DFT code, with a search for lower electronic states, 2 runs (95 to 110 atoms): 239 to 270 s each on 16 vCPUs (AMD EPYC, Intel Xeon).", "optB88-vdW single point on a slab in our DFT code, with a search for lower electronic states, 2 runs (95 to 110 atoms): 81 to 82 s each on 16 vCPUs (AMD EPYC, Intel Xeon).", "RPBE single point on a slab in our DFT code, with a search for lower electronic states, 2 runs (95 to 110 atoms): 90 to 158 s each on 16 vCPUs (Intel Xeon).", "rev-vdW-DF2 force constants of an adsorbate by finite differences in our DFT code, 3 runs (110 atoms): 830 to 945 s each on 16 vCPUs (Intel Xeon)."]}